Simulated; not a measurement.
{"material": "amorphous Hf₉₃La₇ oxide", "nominal_atomic_percent": {"Hf": 31.37, "La": 2.36, "O": 66.27}, "how_its_cells_were_made": "The learned potential PET-MAD-S 1.6 cooled 6 melts of about 100 atoms (starting temperature 4400 to 4500 K) at 96 to 99 K/ps, with its pressure corrected to DFT's, to 45% of their starting temperature, and then to 300 K in a few ps. VASP, in r²SCAN+rVV10 without spin, then relaxed each glass's atoms and volume at 0 K. Springs kept the hot anions from pairing. So fast a quench leaves more disorder than a real glass has, and the composition may really crystallise or unmix.", "cell": "Number 4 of 6. One cell's values scatter about the glass's.", "atoms_in_the_cell": {"Hf": 30, "La": 4, "O": 66}, "structure": {"method": "A learned potential's quench, last relaxed in r²SCAN+rVV10 by our DFT code.", "cubic_cell_side_angstrom": 10.897, "positions_angstrom": {"Hf": [[5.25, 5.32, 6.09], [5.07, 4.68, 2.61], [3.31, 2.92, 8.26], [2.04, 3.58, 3.91], [8.58, 3.17, 3.49], [8.1, 6.81, 0.45], [6.78, 3.43, 10.14], [10.38, 5.56, 4.96], [5.21, 0.55, 8.01], [6.85, 10.14, 10.2], [6.16, 1.0, 2.02], [10.88, 2.64, 6.16], [7.64, 2.15, 7.22], [5.31, 2.12, 4.94], [2.68, 2.17, 0.96], [0.44, 7.16, 9.61], [9.89, 9.26, 1.57], [0.08, 4.74, 1.38], [8.47, 0.14, 4.57], [7.49, 8.35, 6.91], [2.58, 0.39, 6.2], [5.03, 9.79, 4.75], [0.7, 0.14, 3.39], [8.52, 5.6, 8.11], [2.12, 6.08, 6.83], [7.59, 6.95, 3.83], [1.23, 0.1, 9.36], [5.29, 8.09, 1.43], [10.56, 3.2, 9.32], [9.21, 1.44, 0.69]], "La": [[3.78, 8.6, 8.82], [2.25, 7.61, 3.27], [3.31, 5.49, 10.88], [10.77, 8.96, 6.12]], "O": [[10.44, 3.48, 4.4], [4.04, 7.81, 10.88], [3.73, 6.88, 6.02], [5.89, 5.76, 4.24], [10.43, 0.88, 4.92], [4.15, 9.94, 6.66], [4.04, 6.41, 2.15], [9.62, 2.16, 7.65], [0.9, 9.08, 2.27], [1.33, 4.53, 5.75], [8.62, 10.36, 0.33], [7.56, 3.81, 8.25], [8.82, 3.1, 10.39], [8.57, 9.94, 6.26], [8.26, 1.2, 2.66], [1.78, 9.92, 4.77], [5.6, 4.25, 0.68], [1.59, 1.94, 2.75], [1.77, 2.03, 5.34], [4.04, 3.83, 4.45], [0.85, 3.4, 0.07], [6.18, 3.51, 6.14], [4.9, 10.5, 9.77], [8.58, 5.16, 3.86], [9.77, 9.82, 3.66], [6.56, 6.51, 1.92], [1.23, 2.97, 7.99], [10.27, 5.3, 9.27], [4.07, 1.9, 6.63], [3.7, 4.67, 7.39], [7.01, 1.61, 0.32], [8.86, 7.61, 8.14], [10.56, 1.2, 9.95], [6.75, 6.32, 7.0], [5.37, 2.49, 8.82], [6.72, 8.19, 10.71], [3.28, 3.23, 10.2], [7.47, 5.53, 9.94], [2.98, 0.75, 8.38], [6.6, 8.43, 4.99], [2.47, 6.51, 8.9], [5.97, 10.07, 1.28], [9.72, 4.69, 6.65], [0.58, 7.24, 7.56], [3.03, 4.05, 2.08], [0.91, 10.77, 7.28], [7.24, 0.75, 8.69], [9.07, 7.21, 5.27], [6.31, 9.24, 8.17], [9.26, 5.52, 1.32], [9.84, 7.9, 10.88], [0.98, 7.01, 5.12], [0.87, 5.23, 3.18], [1.32, 9.03, 9.56], [1.14, 6.25, 0.45], [6.3, 0.8, 6.27], [6.4, 0.15, 3.91], [10.63, 0.32, 1.63], [4.38, 1.7, 1.84], [8.29, 2.11, 5.23], [8.45, 8.03, 2.32], [6.39, 3.01, 3.25], [9.8, 3.04, 1.93], [3.97, 0.6, 4.51], [4.37, 8.83, 3.18], [2.23, 0.51, 0.1]]}}, "density": {"method": "The volume that VASP's r²SCAN+rVV10 gave after the learned potential's quench.", "known_error": "It was 4% from the measured density (root mean square) in 45 oxide glasses and dense films.", "g_per_cm3": 8.94}, "thermal_conductivity": {"method": "Calculated by the harmonic theory of Allen and Feldman, in r²SCAN+rVV10 without spin, by our plane-wave PAW DFT code. That relaxed the cell's atoms again at its volume, to 0.003 eV/Å, and found its force constants by perturbation theory, at 500 eV and Γ. They were interpolated to 4×4×4 wavevectors, with the long-ranged forces of the Born charges. A mode's diffusivity sums its couplings to the others by the heat flux, and we gave that sum's delta function a Gaussian's standard deviation of 1.1 meV, which is four spacings of the lower half of the modes. The modes have Bose–Einstein statistics, and the structure is frozen at every temperature. Anharmonicity, the long free paths of sound waves, any electrons' heat and a film's interfaces are left out.", "known_error": "It usually reads low, and it failed its check on films. For about 55 bulk oxide glasses at room temperature, it gave a median 0.8 of the measured value, and 0.65 to 1.1 for eight in ten. About a quarter of those were measured as diffusivities, which we multiplied by our own heat capacities. For 19 oxide and nitride films the median was 0.8 too, but that range was 0.5 to 1.6, and it predicted the changes between one laboratory's films no better than assuming none. In–Zn and In–Ga–Zn oxides read 0.45 to 0.75, and no oxide of Hf or Zr could be checked. Other temperatures are nearly unchecked, and the cold values can be much lower still, as Si₃N₄'s was at 100 K.", "cautions": ["Some of these results are doubtful; see the notes after them."], "at_300_k_w_per_m_k": 0.833, "along_x_y_and_z_at_300_k_w_per_m_k": [0.811, 0.818, 0.869], "by_temperature_w_per_m_k": {"100 K": 0.426, "150 K": 0.579, "200 K": 0.693, "250 K": 0.775, "300 K": 0.833, "400 K": 0.904, "500 K": 0.943, "600 K": 0.967}, "notes_on_the_results": {"cautions": ["In this cell, some interpolated modes away from Γ are imaginary, and are left out."]}}, "dielectric_response": {"method": "Perturbation theory in r²SCAN+rVV10 by our DFT code, on a shifted 2×2×2 mesh, with the ions' part from the harmonic modes at Γ. One soft mode can dominate that part in a cell.", "known_error": "These weren't themselves checked against measurements. In 356 oxide cells both constants were a median 2% above those of a method in VASP, whose static constant erred by about 25% against measured oxides. That one was 1.6 to 1.8 times too high for five of nine films with much La or Zr, and only 0.4 to 0.6 of the four highest measured constants, those of Nb₂O₅, SrTa₂O₆, LaLuO₃ and a bismuth borate.", "electronic_dielectric_constant": 4.33, "static_dielectric_constant": 20.4, "mean_born_charges_e": {"Hf": 4.97, "La": 4.29, "O": -2.52}}, "run_times": ["r²SCAN+rVV10 relaxation, perturbation theory with a field and Allen–Feldman sums in our DFT code (100 atoms): 840 s on 16 vCPUs (AMD EPYC)."]}